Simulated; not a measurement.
{"formula": "BaAuSb", "space_group": "P6_3/mmc", "property": "surface energy and work function", "of": {"face": "(0 0 0 1)", "termination": "half a plane of Ba, with AuSb at 2.32 Å beneath it as cut"}, "method": {"name": "r²SCAN+rVV10 on a slab", "program": "dft", "known_error": "In our r²SCAN tests, work functions were 0.2 eV too low on average and up to 0.7 (37 faces of 16 crystals), and five elements' mean surface energies within 21% of measurement; compounds' are untested."}, "notes": ["Those differ slightly, which adds to the error of any difference between the runs, and can by itself fail a check.", "The surface stress is rough: in our test on one face of a metal, it went from 0.8 to 1.9 N/m with the mesh and the thickness.", "The cut leaves half of one plane on each side, and a face that ends in a whole plane can have very different values.", "The cut breaks 15.2 Ba–Au (3.61 Å) and 15.2 Ba–Sb (3.61 Å) bonds per nm², for the two new faces together.", "The slab is bare and stoichiometric. A learned potential (PET-OMat) chose its cut and starting positions, from which r²SCAN+rVV10 relaxed it. A reconstruction may have been missed, and no other thickness was tried.", "The values leave out spin–orbit coupling."], "caution": "The crystal's structure or ground state is in some doubt; see the notes after the results.", "structure": {"cell": {"a": 4.779, "c": 9.3}, "sites": [["Ba", "2a", 0, 0, 0], ["Au", "2c", "1/3", "2/3", 0.25], ["Sb", "2d", "1/3", "2/3", 0.75]], "relaxed_in": "r²SCAN+rVV10", "starting_structure": "a measured one from the Crystallography Open Database", "slab": {"atoms": 24, "thickness_A": 18.6, "surface_cell": {"a": 4.78, "b": 8.28, "gamma": 90.0}}}, "values": {"surface_energy_J_per_m2": 0.93, "work_function_eV": 1.4, "tensile_surface_stress_averaged_over_directions_N_per_m": 0.1, "outer_atoms_move_out_from_slab_middle_A": {"Ba": -0.41}}, "ground_state": {"method": "r²SCAN+rVV10", "program": "dft", "energy_above_hull_meV_per_atom": 0, "magnetic_order": "none"}, "notes_on_the_results": {"notes": ["The remaining notes are on the crystal's structure and ground state.", "Learned potentials relaxed some other structures of this formula and put them higher, and DFT didn't calculate them, so one may still be lower."]}, "run_times": {"this_property": ["The learned potential PET-OMat, first guess at the structure, which DFT may not use (6 atoms): 8 s on 4 vCPUs (Intel Xeon).", "The learned potential PET-OMat, screening and relaxations of candidate slabs, 4 runs (at most 112 atoms): from 20 s (1 face) to 2.9 min (13 faces) on 16 vCPUs (AMD EPYC), summing to 4.3 min.", "r²SCAN+rVV10 relaxation in a fixed cell, 4 runs (cell with vacuum): from 40 s (24 atoms, 40 k-points, 4 steps) to 3.6 min (24 atoms, 32 k-points, 7 steps) on 16 vCPUs (AMD EPYC), summing to 6.1 min.", "r²SCAN+rVV10 single point, 4 runs: from 23 s (12 atoms, 588 k-points) to 82 s (24 atoms, 72 k-points, cell with vacuum) on 16 vCPUs (AMD EPYC), summing to 3.3 min.", "r²SCAN+rVV10 single point, 2 runs (6 atoms): 71 s (1,152 k-points) and 3.1 min (1,260 k-points) on 4 vCPUs (AMD EPYC).", "r²SCAN+rVV10 single point (24 atoms, 84 k-points, cell with vacuum): 1.9 min on 16 vCPUs (AMD EPYC).", "r²SCAN+rVV10 single point with band energies (24 atoms, 72 k-points, bands at 18 k-points, cell with vacuum): 74 s on 16 vCPUs (AMD EPYC).", "Together these used 4.8 vCPU-hours.", "These runs were for 4 cuts of its faces together."]}}